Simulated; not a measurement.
{"formula": "CsCN5", "space_group": "P2_1/c", "property": "band gap", "method": {"name": "HSE06, without phonons or spin–orbit coupling, but for the values that name the coupling", "program": "dft", "known_error": "In our tests on 150 semiconductors to which it gave 1 to 4 eV, HSE06 missed the measured gap by 0.3 eV on average, and was up to about 1 eV too narrow in ionic ones."}, "notes": ["HSE06's band edges were sought on its k-mesh, at points where the ground state's bands lie at or near their edges, and where its own levels pointed to a narrower gap. So a place that symmetry doesn't fix is usually taken from those bands, and is only rough.", "Coordinates of k are in the reciprocal axes of the conventional cell."], "values": {"band_gap_eV": 3.56, "gap_type": "indirect", "valence_top_at": "near k = (0.42, 0.25, −0.33)", "conduction_bottom_at": "zone-boundary point k = (0.5, 0, 0)", "least_direct_gap_eV": 3.59, "least_direct_gap_at": "zone-boundary point k = (0.5, 0.5, 0)", "band_gap_with_spin_orbit_eV": 3.56}, "structure": {"cell": {"a": 4.438, "b": 8.737, "c": 11.881, "beta": 93.81}, "sites": [["Cs", "4e", 0.0886, 0.0276, 0.1909], ["C", "4e", 0.2729, 0.6432, 0.0158], ["N", "4e", 0.0575, 0.5455, 0.9661], ["N", "4e", 0.3803, 0.6496, 0.1242], ["N", "4e", 0.3971, 0.1823, 0.9769], ["N", "4e", 0.4075, 0.7466, 0.952], ["N", "4e", 0.413, 0.2405, 0.8739]], "relaxed_in": "r²SCAN", "starting_structure": "a measured one from the Crystallography Open Database"}, "ground_state": {"method": "r²SCAN", "program": "dft", "energy_above_hull_meV_per_atom": 244, "band_gap_eV": 2.41, "magnetic_order": "none"}, "notes_on_the_results": {"notes": ["At their nearest, the two edges' k-points lie 0.28 Å⁻¹ apart.", "Spin–orbit coupling doesn't change the gap in r²SCAN on this structure, and so is taken not to change HSE06's."]}, "run_times": {"this_property": ["HSE06 single point with band energies (28 atoms, 24 k-points, bands at 8 k-points): 44 s on 16 vCPUs (AMD EPYC).", "r²SCAN+SOC single point with band energies (28 atoms, 24 k-points, with a search for the band edges over many further k-points): 27 s on 16 vCPUs (AMD EPYC).", "Together these used 19 vCPU-minutes.", "Of these, the runs added for a study of the band edges with spin–orbit coupling (methods run: r²SCAN+SOC) used 7.2 vCPU-minutes.", "A calculation may also rest on runs that weren't added for it."]}}